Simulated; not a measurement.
{"series": "Responses to fields and strains: Fluorite oxides with 4 Sc on cation sites and 2 anion vacancies, in a cell of 32 formula units, as a (001) film at +2% strain", "what_changes": "the host", "about": "These values are gathered from the members' own records, and the series may have further members that aren't given here. A pair of members is compared in the methods that have both. The methods disagree on it if two put it in opposite orders, each by more than any stated margin, and it's otherwise too close to tell if one is within that margin. Signs are counted likewise. A percentage is null where the mean size is within the margin. Agreement between methods doesn't show that they're right.", "quantities": [{"quantity": "the polar phase's static permittivity normal to the film", "methods_and_checks": ["DFT, for one domain at 0 K, from structures that the learned potential PET-MAD proposed. Each functional has its own relaxations. Against measurements, the static permittivity of stress-free cells in r²SCAN+rVV10 had errors of −31 to +145% (8 values) in HfO2 and its alloys and −11 to +27% (6 values) in ZrO2 and its alloys."], "members": [{"member": "Hf0.5Zr0.5O2", "note": "In r²SCAN the polar cell lies 26% of the way from the pure phase to the tetragonal phase, so its piezoelectric constants can be far from an undistorted one's.", "r²SCAN+rVV10": 33.0, "r²SCAN": 33.3, "PBEsol": 33.3, "LDA": 34.4}, {"member": "HfO2", "r²SCAN+rVV10": 26.3, "r²SCAN": 29.5, "PBEsol": 27.6, "LDA": 24.6}, {"member": "ZrO2", "note": "In r²SCAN+rVV10 and r²SCAN the polar cell lies 25 to 28% of the way from the pure phase to the tetragonal phase, so its piezoelectric constants can be far from an undistorted one's.", "r²SCAN+rVV10": 37.8, "r²SCAN": 37.7, "PBEsol": 37.4, "LDA": 39.6}], "agreement": {"margin": 0.4, "all methods": {"on_each_member's_sign": {"agree": 3, "disagree": 0}, "on_each_pair's_order": {"agree": 3, "disagree": 0}}, "r²SCAN against r²SCAN+rVV10": {"on_each_member's_sign": {"agree": 3, "disagree": 0}, "on_each_pair's_order": {"agree": 3, "disagree": 0}, "mean_difference": 1.13, "mean_absolute_difference_as_percent_of_the_mean_size": 3.7, "mean_absolute_difference_in_changes_between_members_as_percent_of_their_mean_size": 28.7}, "PBEsol against r²SCAN+rVV10": {"on_each_member's_sign": {"agree": 3, "disagree": 0}, "on_each_pair's_order": {"agree": 3, "disagree": 0}, "mean_difference": 0.4, "mean_absolute_difference_as_percent_of_the_mean_size": 2.1, "mean_absolute_difference_in_changes_between_members_as_percent_of_their_mean_size": 14.8}, "LDA against r²SCAN+rVV10": {"on_each_member's_sign": {"agree": 3, "disagree": 0}, "on_each_pair's_order": {"agree": 3, "disagree": 0}, "mean_difference": 0.5, "mean_absolute_difference_as_percent_of_the_mean_size": 5.0, "mean_absolute_difference_in_changes_between_members_as_percent_of_their_mean_size": 30.4}}}, {"quantity": "the polar phase's e33, in C/m²", "methods_and_checks": ["DFT, for one domain at 0 K, from structures that the learned potential PET-MAD proposed. Each functional has its own relaxations. Signs are for an axis along the polarisation, as counted from the fluorite structure. This quantity wasn't checked against measurements in HfO2 or ZrO2."], "members": [{"member": "Hf0.5Zr0.5O2", "note": "In r²SCAN the polar cell lies 26% of the way from the pure phase to the tetragonal phase, so its piezoelectric constants can be far from an undistorted one's.", "r²SCAN": -1.5, "PBEsol": -1.52, "LDA": -1.4}, {"member": "HfO2", "PBEsol": -1.37, "LDA": -1.44}, {"member": "ZrO2", "note": "In r²SCAN+rVV10 and r²SCAN the polar cell lies 25 to 28% of the way from the pure phase to the tetragonal phase, so its piezoelectric constants can be far from an undistorted one's.", "r²SCAN": -1.48, "PBEsol": -1.54, "LDA": -1.5}]}, {"quantity": "the polar phase's d33 with its plane clamped, in pm/V", "methods_and_checks": ["DFT, for one domain at 0 K, from structures that the learned potential PET-MAD proposed. Each functional has its own relaxations. Signs are for an axis along the polarisation, as counted from the fluorite structure. This quantity wasn't checked against measurements in HfO2 or ZrO2."], "members": [{"member": "Hf0.5Zr0.5O2", "note": "In r²SCAN the polar cell lies 26% of the way from the pure phase to the tetragonal phase, so its piezoelectric constants can be far from an undistorted one's. The polar phase's softest strain has a modulus of 39 GPa in r²SCAN+rVV10, 30 GPa in r²SCAN, 36 GPa in PBEsol and 48 GPa in LDA, so the constants d that involve it are uncertain.", "r²SCAN": -4.81, "PBEsol": -4.78, "LDA": -3.84}, {"member": "HfO2", "r²SCAN": -4.28, "PBEsol": -4.01, "LDA": -4.02}, {"member": "ZrO2", "note": "In r²SCAN+rVV10 and r²SCAN the polar cell lies 25 to 28% of the way from the pure phase to the tetragonal phase, so its piezoelectric constants can be far from an undistorted one's. The polar phase's softest strain has a modulus of 36 GPa in r²SCAN+rVV10, 27 GPa in r²SCAN, 33 GPa in PBEsol and 47 GPa in LDA, so the constants d that involve it are uncertain.", "r²SCAN": -4.51, "PBEsol": -4.65, "LDA": -3.99}]}, {"quantity": "the monoclinic phase's static permittivity normal to the film, with its long axis (when stress-free) in the film's plane and its twofold axis in the film's plane", "methods_and_checks": ["DFT, for one domain at 0 K, from structures that the learned potential PET-MAD proposed. Each functional has its own relaxations. Against measurements, the static permittivity of stress-free cells in r²SCAN+rVV10 had errors of −31 to +145% (8 values) in HfO2 and its alloys and −11 to +27% (6 values) in ZrO2 and its alloys."], "members": [{"member": "Hf0.5Zr0.5O2", "r²SCAN+rVV10": 19.4, "r²SCAN": 19.9, "PBEsol": 20.5, "LDA": 19.4}, {"member": "HfO2", "r²SCAN+rVV10": 18.4, "r²SCAN": 18.8, "PBEsol": 19.5, "LDA": 18.6}, {"member": "ZrO2", "r²SCAN+rVV10": 20.7, "r²SCAN": 21.2, "PBEsol": 21.7, "LDA": 20.5}], "agreement": {"margin": 0.2, "all methods": {"on_each_member's_sign": {"agree": 3, "disagree": 0}, "on_each_pair's_order": {"agree": 3, "disagree": 0}}, "r²SCAN against r²SCAN+rVV10": {"on_each_member's_sign": {"agree": 3, "disagree": 0}, "on_each_pair's_order": {"agree": 3, "disagree": 0}, "mean_difference": 0.467, "mean_absolute_difference_as_percent_of_the_mean_size": 2.4, "mean_absolute_difference_in_changes_between_members_as_percent_of_their_mean_size": 4.3}, "PBEsol against r²SCAN+rVV10": {"on_each_member's_sign": {"agree": 3, "disagree": 0}, "on_each_pair's_order": {"agree": 3, "disagree": 0}, "mean_difference": 1.07, "mean_absolute_difference_as_percent_of_the_mean_size": 5.5, "mean_absolute_difference_in_changes_between_members_as_percent_of_their_mean_size": 4.3}, "LDA against r²SCAN+rVV10": {"on_each_member's_sign": {"agree": 3, "disagree": 0}, "on_each_pair's_order": {"agree": 3, "disagree": 0}, "mean_difference": 0.0, "mean_absolute_difference_as_percent_of_the_mean_size": 0.7, "mean_absolute_difference_in_changes_between_members_as_percent_of_their_mean_size": 17.4}}}, {"quantity": "the tetragonal phase's static permittivity normal to the film, with its fourfold axis in the film's plane", "methods_and_checks": ["DFT, for one domain at 0 K, from structures that the learned potential PET-MAD proposed. Each functional has its own relaxations. Against measurements, the static permittivity of stress-free cells in r²SCAN+rVV10 had errors of −31 to +145% (8 values) in HfO2 and its alloys and −11 to +27% (6 values) in ZrO2 and its alloys."], "members": [{"member": "HfO2", "note": "In every method the tetragonal cell has distorted with the cell's own period, and only 19% of the Hf and Zr that could have eight bonds keep them. That can halve its permittivity.", "r²SCAN+rVV10": 30.5, "LDA": 27.4}, {"member": "ZrO2", "note": "In every method the tetragonal cell has distorted with the cell's own period, and only 0% of the Hf and Zr that could have eight bonds keep them. That can halve its permittivity.", "r²SCAN+rVV10": 19.5, "r²SCAN": 19.5, "LDA": 19.1}], "agreement": {"margin": 0.3, "all methods": {"on_each_member's_sign": {"agree": 2, "disagree": 0}, "on_each_pair's_order": {"agree": 1, "disagree": 0}}, "LDA against r²SCAN+rVV10": {"on_each_member's_sign": {"agree": 2, "disagree": 0}, "on_each_pair's_order": {"agree": 1, "disagree": 0}, "mean_difference": -1.75, "mean_absolute_difference_as_percent_of_the_mean_size": 7.0, "mean_absolute_difference_in_changes_between_members_as_percent_of_their_mean_size": 24.5}}}]}